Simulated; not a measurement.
{"formula": "TlCr5Se8", "space_group": "C2/m", "property": "electric field gradients and quadrupole couplings", "method": {"name": "r²SCAN", "program": "dft", "known_error": "In our tests on 74 crystals, none a known magnet or with a U, 83 quadrupole couplings lay typically 10% from the measured ones, but small ones can be far off, and in four salts with nearly degenerate d orbitals Fe's Mössbauer splittings were mostly 1.6 to 3 times too large."}, "notes": ["The gradients are for atoms at rest. Vzz is the tensor's principal value of largest size. A coupling is the size of eQVzz/h, for the isotope's tabulated quadrupole moment Q (Stone, IAEA, INDC(NDS)-0833, 2021). A site's number counts its element's sites in the structure's order.", "Spin–orbit coupling is left out, which can move the gradients at and beside Tl. In our tests it moved some heavy elements' by next to nothing, and Bi's in Bi₂Se₃ by over half.", "We haven't compared a gradient at Tl with measurement, so the known error doesn't cover it.", "The gradients are those of the magnetic state, whose order, uneven filling of the orbitals or slight distortion can give a site a gradient or an asymmetry that the structure's symmetry forbids. Where it makes a site's atoms differ, the largest is given. An NQR line leaves out the hyperfine field of that order, which would split it.", "The remaining notes are on the crystal's structure and ground state.", "r²SCAN can choose the wrong magnetic order, or give one to a crystal that really has none."], "caution": "Some of these results are doubtful; see the notes after them.", "values": {"sites": {"Tl": {"Vzz_1e21_V_per_m2": -7.85, "asymmetry": 0.41}, "Cr1": {"Vzz_1e21_V_per_m2": -1.82, "asymmetry": 0.5, "Vzz_axis": "towards a neighbouring Se", "isotope": "53Cr", "quadrupole_coupling_size_MHz": 6.58, "highest_NQR_line_MHz": 3.42}, "Cr2": {"Vzz_1e21_V_per_m2": -0.76, "asymmetry": 0.47, "Vzz_axis": "at 71° to its shortest bond (to Se)", "isotope": "53Cr", "quadrupole_coupling_size_MHz": 2.76, "highest_NQR_line_MHz": 1.43}, "Cr3": {"Vzz_1e21_V_per_m2": -1.17, "asymmetry": 0.44, "Vzz_axis": "at 27° to its shortest bond (to Se)", "isotope": "53Cr", "quadrupole_coupling_size_MHz": 4.26, "highest_NQR_line_MHz": 2.2}, "Se1": {"Vzz_1e21_V_per_m2": 4.42, "asymmetry": 0.53}, "Se2": {"Vzz_1e21_V_per_m2": -4.71, "asymmetry": 0.37}, "Se3": {"Vzz_1e21_V_per_m2": 2.99, "asymmetry": 0.9}, "Se4": {"Vzz_1e21_V_per_m2": -4.08, "asymmetry": 0.76}}}, "structure": {"cell": {"a": 18.949, "b": 3.665, "c": 9.089, "beta": 105.32}, "sites": [["Tl", "2a", 0, 0, 0], ["Cr", "2d", 0, 0.5, 0.5], ["Cr", "4i", 0.1578, 0, 0.4743], ["Cr", "4i", 0.2044, 0, 0.8343], ["Se", "4i", 0.0761, 0, 0.6515], ["Se", "4i", 0.2619, 0, 0.3441], ["Se", "4i", 0.3299, 0, 0.0109], ["Se", "4i", 0.4164, 0, 0.6775]], "relaxed_in": "r²SCAN", "starting_structure": "a measured one from the Crystallography Open Database"}, "ground_state": {"method": "r²SCAN", "program": "dft", "energy_above_hull_meV_per_atom": 0, "magnetic_order": "ferromagnetic"}, "notes_on_the_results": {"notes": ["By Löwdin's projections, Cr1's d orbitals hold 4.75 electrons, and dxy + dx²−y² − (dxz + dyz)/2 − dz² is −0.07, with z along the axis of Vzz; Cr2's d orbitals hold 4.74 electrons, and dxy + dx²−y² − (dxz + dyz)/2 − dz² is 0.00, with z along the axis of Vzz; Cr3's d orbitals hold 4.75 electrons, and dxy + dx²−y² − (dxz + dyz)/2 − dz² is −0.04, with z along the axis of Vzz. These counts move charge from anions to cations, so they compare only between sites with like neighbours, and to about 0.03 electron. A positive imbalance makes Vzz more positive, but uneven p orbitals, which aren't counted, often outweigh it.", "Where the asymmetry is near 1, Vzz's sign and axis say little.", "The remaining notes are on the crystal's structure and ground state.", "The gap depends on the magnetic order: on the k-points of the final runs in r²SCAN, an order with opposed spins at +3.5 meV per Cr has a gap about 0.4 eV wider than the given order's.", "Without a U, the gap in r²SCAN of a compound with moments on an open d shell can be several times too narrow."]}, "run_times": {"this_property": ["r²SCAN single point with electric field gradients (14 atoms, 150 k-points, spin-polarised): 35 s on 16 vCPUs (AMD EPYC).", "r²SCAN single point (14 atoms, 150 k-points, spin-polarised): 46 s on 16 vCPUs (AMD EPYC).", "Together these used 22 vCPU-minutes."]}}